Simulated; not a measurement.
{"formula": "TlCrGeCl6", "space_group": "P312", "property": "magnetic ground state among collinear orders", "method": {"name": "r²SCAN+U+rVV10 (U = 1 eV on Cr)", "program": "dft", "known_error": "On oxides and halides with a U in our tests, it told rightly whether a magnet has a net moment or is an antiferromagnet in 158 of 184, missed measured ordered moments by 0.3 μB on average, and gave an order to 10 of 11 that really have none. Its competing phases and elements may have used any of our builds. Put on one zero, their energies agreed within 0.13 meV per atom in nine of ten, but about one magnetic run in fifty ended in another state."}, "notes": ["The moments are spins alone, and a site's is that within a sphere whose radius is about 0.4 of its atom's shortest bond.", "The values with spin–orbit coupling rest on a further run, with no atom moved and the spins started along c. All the others leave it out.", "In our tests on five chlorides and bromides, the gap in r²SCAN with a U was up to 1.5 eV too narrow."], "caution": "Some of these results are doubtful; see the notes after them.", "structure": {"cell": {"a": 6.558, "c": 6.762}, "sites": [["Tl", "1a", 0, 0, 0], ["Cr", "1d", "1/3", "2/3", 0.5], ["Ge", "1f", "2/3", "1/3", 0.5], ["Cl", "6l", 0.0335, 0.3836, 0.2948]], "relaxed_in": "r²SCAN+U+rVV10 (U = 1 eV on Cr)", "starting_structure": "a calculated one from the Alexandria database"}, "values": {"magnetic_order": "antiferromagnetic", "kind_of_order_is_decided_in_this_method": true, "net_moment_μB_per_formula_unit": 0.0, "site_moments_μB": {"Cr": [2.73, -2.73]}, "with_spin_orbit": {"sizes_of_spin_moments_μB": {"Cr": 2.73}}, "without_it_on_the_same_k_points": {"sizes_of_spin_moments_μB": {"Cr": 2.73}}, "list_of_orders": [{"order": "the ground state's order (spins opposed in 2/3 of the Cr–Cr pairs at 6.56 Å and all at 6.76 Å)", "energy_meV_per_magnetic_atom": -2.3}, {"order": "spins opposed in 2/3 of the Cr–Cr pairs at 6.56 Å and none at 6.76 Å", "energy_meV_per_magnetic_atom": -1.8}, {"order": "parallel spins", "energy_meV_per_magnetic_atom": 0}, {"order": "spins opposed in none of the Cr–Cr pairs at 6.56 Å and all at 6.76 Å", "energy_meV_per_magnetic_atom": 0.0}]}, "ground_state": {"method": "r²SCAN+U+rVV10", "program": "dft", "energy_above_hull_meV_per_atom": 67}, "notes_on_the_results": {"notes": ["By their coarse meshes of k-points, the list's energies can be several meV off.", "Spins are opposed in 2/3 of the Cr–Cr pairs at 6.56 Å and in all at 6.76 Å. The spins form alternating (101) layers, 4.3 Å apart. With its spins parallel, the net moment is 3.00 μB per formula unit, which counts the spin outside the spheres too.", "This is the lowest state found from five collinear starts. The list's distances and energies, per Cr, are from rougher runs with fewer k-points, on the structure relaxed from parallel spins. With the full k-points, and relaxed only where that promised a gain, this state lies 2.3 meV per Cr below parallel spins. Relaxing this order promised next to no gain, so its structure is the one to which the parallel start relaxed. The list leaves out the state without moments, which lies at +3076."]}}